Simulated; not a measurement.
{"material": "amorphous SiO₂/largely crystalline HfO₂ with an oxide layer of Te, at 10.9×10¹⁴ cations/cm²", "family": "thinner and thicker dipole layers between amorphous silica and largely crystalline hafnia", "design": {"dopant": "Te", "codopant": null, "share": 50, "cations": 12}, "added_cations_1e14_per_cm2": {"Te": 10.88}, "method": "Learned potentials made this structure. NEP89 quenched the two films, and PET-MAD relaxed them, and then, with every mass set to 25 u, melted the middle of the stack at 5000 K, held it at 3200 K for 4.5 ps, cooled it to 1400 K in 9 ps and then to 100 K, and relaxed it. r²SCAN at 500 eV (PAW, Γ point, dipole correction) then relaxed it for up to 12 steps, towards 0.12 eV/Å. Atoms tagged 0 stayed where the potentials put them, and those tagged 2 moved as one body. The undoped stacks' and crystalline oxides' values were calculated beforehand in the DFT code, with the same PAW files. A threshold shift is the vacuum step of a blank, which is the same stack with a layer of HfO₂, less this stack's. The blank's layer has as many cations as this one. What HSE06 adds to the blank is taken from a blank with eight. No cell was tested for whether bonds still join the silica to the hafnia.", "check_against_measurements": "At this dose the method failed its check. With La, Al and Y, mean shifts from the blank were 0.37 V off, where predicting no shift gives 0.29, though the three came out in the measured order. From the stack with no layer, which wasn't the check's zero, they were 0.20 V off. The measured values were interpolated or scaled from other doses, and the other elements and quantities are unchecked at this one. No measured shift was compared for Te.", "limits": "There is no silicon channel, gate metal or fixed charge, and the layer was put at the interface by hand. The potentials have no explicit long-range electrostatics. PET-MAD's energies favour large dipoles more than r²SCAN's do, so it probably exaggerates differences between layers. The slab's free faces can set its gap. The melt's height is fixed by an assumed volume for each oxide, which the added thickness mostly repeats.", "note": "This is one small glass. Its step scatters from glass to glass by 0.6 to 1.2 V, depending on the layer, so only the mean of many is a prediction. A state's shares are as the DFT code divides it among the atoms, and another division would give other shares.", "zero_of_the_shifts": "The blank only adds HfO₂ to HfO₂, which should shift nothing, yet its vacuum step lies 0.41 ± 0.05 V from that of the stack with no layer, for an unknown cause. So the zero of these shifts is unsure by about that much, and those from the blank were mostly more negative than the measured ones.", "threshold_shift_of_all_cells_V": {"mean": -0.941, "standard_error": 0.08, "cells": 128, "mean_from_the_stack_with_no_layer": -0.531}, "r2SCAN": {"vacuum_step_hafnia_less_silica_eV": -0.917, "slab_gap_eV": 2.644, "highest_filled_state_shares": {"O": 0.95, "Si": 0.0, "Hf": 0.05, "Te": 0.01}, "lowest_empty_state_shares": {"O": 0.44, "Si": 0.01, "Hf": 0.02, "Te": 0.53}, "threshold_shift_V": -0.113, "largest_force_left_eV_per_angstrom": 0.111, "dopants": {"Te": {"effective_coordination_number": 3.25, "oxygen_bond_angstrom": 1.929, "share_of_its_oxygens_on_Si": 0.43, "share_of_its_oxygens_on_Hf": 0.29}}, "Si_O_Si_bridges": 40, "oxygens_on_one_Si": 16, "O_O_bonds": 0}, "structure_from_the_learned_potentials": {"cell_angstrom": [10.5, 10.5, 32.0], "elements": "O Si O Si O O Si Si O Si O Si O O O O Si O O O O Si Si O O O Si O O O O O Si O O O O Si O O O O Si O O Si Si Si O O O Si O O Si O O O O O O Si Si O O O O O Si Si Si Si O Hf O O Hf O O O Hf Hf O O O Hf O Hf O Hf O O Hf O O O O Hf O O O O O Hf Hf O O Hf Hf O O Hf Hf O Hf O O Hf O O O O O O O O Hf O Hf O Hf O O O O O O Hf O O O Hf Hf Hf Te Te O O O O O O Te O O O Te O Te O O O Te O Te O O O Te Te O Te O O O Te O O Te O", "tags": "001110000111110001010111100110010101011101101011111100110110000000000011112222222112121111212222121111112121222222222121111222211122121211112111111111111111111111111111111111111111", "positions_angstrom": [[10.264, 2.8, 5.459], [2.263, 7.018, 7.003], [0.914, 0.186, 13.48], [7.556, 6.712, 14.676], [3.792, 7.908, 10.866], [3.798, 2.827, 8.248], [10.419, 5.594, 7.499], [8.931, 3.667, 5.968], [3.517, 6.931, 6.0], [3.749, 10.076, 17.423], [7.407, 0.746, 10.107], [4.403, 2.728, 9.738], [7.214, 2.722, 11.89], [4.717, 1.202, 10.091], [2.628, 7.058, 8.584], [5.298, 7.05, 7.824], [6.586, 6.3, 8.416], [8.988, 6.893, 10.782], [7.691, 7.498, 8.481], [2.696, 4.382, 13.212], [1.378, 5.684, 6.82], [10.268, 10.424, 12.347], [4.423, 9.057, 11.784], [9.163, 2.572, 10.002], [0.601, 0.065, 10.967], [4.754, 1.205, 6.307], [3.985, 2.627, 6.644], [5.706, 9.538, 10.948], [7.152, 5.105, 14.784], [5.816, 10.239, 8.278], [1.142, 0.468, 6.089], [8.968, 6.942, 15.478], [9.658, 3.0, 8.529], [5.055, 8.517, 13.207], [2.437, 2.69, 6.096], [0.73, 0.621, 18.502], [10.167, 6.987, 8.275], [9.213, 7.374, 12.325], [5.809, 3.548, 9.83], [9.153, 5.589, 21.123], [7.506, 3.908, 5.182], [1.211, 8.075, 10.465], [5.936, 0.175, 9.827], [3.308, 9.922, 7.399], [7.803, 7.034, 13.102], [5.055, 7.336, 6.237], [0.493, 9.415, 9.87], [9.053, 7.582, 9.306], [6.275, 5.998, 9.951], [9.099, 1.027, 12.234], [9.427, 9.112, 9.596], [3.359, 4.612, 11.747], [1.452, 8.335, 6.495], [1.031, 9.946, 8.496], [2.535, 7.173, 10.19], [3.275, 10.154, 12.117], [5.306, 8.948, 6.013], [2.514, 5.741, 10.952], [2.935, 9.505, 14.606], [5.923, 6.235, 5.371], [10.247, 4.506, 8.681], [1.723, 9.815, 7.074], [6.281, 4.722, 5.943], [6.855, 5.044, 7.432], [4.933, 3.802, 6.015], [8.547, 2.899, 7.35], [9.44, 5.187, 6.278], [0.447, 2.175, 7.944], [0.943, 2.064, 6.374], [4.836, 10.209, 6.972], [2.566, 0.145, 13.502], [8.218, 1.759, 11.074], [10.36, 6.469, 12.994], [7.458, 3.86, 21.691], [0.6, 6.377, 26.755], [0.594, 8.818, 26.817], [9.349, 2.43, 26.394], [2.345, 6.426, 24.796], [4.095, 6.375, 26.754], [2.346, 1.178, 24.812], [2.345, 7.672, 26.386], [4.063, 4.164, 21.331], [9.219, 0.12, 21.084], [9.346, 9.151, 25.003], [1.986, 3.396, 17.666], [5.848, 2.43, 26.394], [4.077, 0.408, 23.232], [7.644, 9.276, 21.293], [10.424, 4.285, 19.324], [2.415, 6.837, 22.395], [5.843, 6.43, 24.796], [4.278, 10.066, 18.917], [0.598, 5.013, 25.278], [2.346, 3.896, 24.997], [7.597, 8.818, 26.818], [0.597, 3.575, 26.813], [5.565, 2.813, 21.693], [9.346, 7.674, 26.387], [8.971, 0.228, 16.803], [6.284, 7.722, 20.733], [8.14, 6.754, 18.65], [5.817, 10.215, 21.238], [4.88, 9.497, 16.362], [9.493, 6.838, 22.76], [4.096, 10.265, 25.294], [0.593, 2.55, 23.203], [9.349, 6.426, 24.8], [0.713, 3.806, 21.669], [7.598, 10.266, 25.297], [5.848, 3.901, 24.999], [7.598, 1.133, 26.771], [2.347, 2.428, 26.395], [0.596, 10.265, 25.295], [9.35, 3.896, 24.995], [7.6, 5.012, 25.276], [0.6, 1.131, 26.771], [4.095, 8.817, 26.815], [9.435, 1.391, 22.706], [4.098, 1.131, 26.77], [2.569, 7.729, 20.62], [4.177, 5.289, 23.044], [4.84, 3.522, 15.01], [2.716, 2.825, 21.818], [5.848, 9.155, 25.007], [7.6, 3.575, 26.809], [5.847, 1.182, 24.812], [5.846, 7.673, 26.386], [8.548, 4.003, 17.095], [6.216, 6.184, 19.175], [10.103, 8.659, 17.741], [4.096, 5.012, 25.278], [2.346, 9.151, 25.004], [7.512, 5.249, 23.134], [9.347, 1.177, 24.814], [0.701, 7.771, 22.716], [7.595, 6.378, 26.749], [4.271, 7.857, 22.495], [2.202, 1.092, 22.721], [0.452, 5.22, 23.084], [7.673, 7.836, 22.847], [4.096, 3.574, 26.811], [4.295, 8.704, 20.442], [5.917, 1.084, 22.711], [5.936, 6.719, 22.651], [9.015, 3.141, 18.744], [9.797, 6.583, 19.582], [2.325, 9.264, 17.309], [0.534, 10.473, 23.143], [6.379, 7.633, 15.301], [4.932, 4.968, 12.094], [3.136, 1.616, 13.85], [5.943, 5.192, 17.363], [2.346, 5.424, 17.708], [3.497, 1.23, 17.142], [2.237, 5.188, 21.105], [4.14, 3.546, 19.271], [6.621, 4.583, 11.257], [7.605, 2.373, 23.008], [8.133, 9.135, 17.459], [7.645, 10.424, 23.108], [9.584, 8.956, 12.514], [4.671, 7.275, 18.879], [2.989, 3.353, 14.824], [0.67, 6.068, 17.246], [0.69, 10.134, 20.496], [0.806, 1.477, 20.932], [5.842, 5.305, 20.997], [3.037, 5.401, 15.982], [2.925, 2.163, 18.792], [0.548, 10.148, 16.891], [7.494, 3.959, 19.567], [0.319, 6.263, 14.932], [3.342, 3.293, 10.817], [9.297, 3.017, 21.354], [2.601, 10.27, 21.125], [6.646, 3.922, 16.191], [0.212, 4.47, 14.905], [7.66, 9.694, 19.134], [4.439, 8.17, 14.995], [9.32, 8.031, 20.802]]}, "structure_after_r2SCAN": {"cell_angstrom": [10.5, 10.5, 32.0], "elements": "O Si O Si O O Si Si O Si O Si O O O O Si O O O O Si Si O O O Si O O O O O Si O O O O Si O O O O Si O O Si Si Si O O O Si O O Si O O O O O O Si Si O O O O O Si Si Si Si O Hf O O Hf O O O Hf Hf O O O Hf O Hf O Hf O O Hf O O O O Hf O O O O O Hf Hf O O Hf Hf O O Hf Hf O Hf O O Hf O O O O O O O O Hf O Hf O Hf O O O O O O Hf O O O Hf Hf Hf Te Te O O O O O O Te O O O Te O Te O O O Te O Te O O O Te Te O Te O O O Te O O Te O", "tags": "001110000111110001010111100110010101011101101011111100110110000000000011112222222112121111212222121111112121222222222121111222211122121211112111111111111111111111111111111111111111", "positions_angstrom": [[10.264, 2.8, 5.459], [2.263, 7.018, 7.003], [0.733, 0.131, 13.456], [7.274, 6.641, 14.612], [3.623, 7.701, 10.974], [3.798, 2.827, 8.248], [10.419, 5.594, 7.499], [8.931, 3.667, 5.968], [3.517, 6.931, 6.0], [3.312, 9.77, 17.462], [7.147, 0.871, 10.283], [4.155, 2.677, 9.799], [7.407, 3.101, 11.784], [4.482, 1.133, 10.074], [2.628, 7.058, 8.584], [5.298, 7.05, 7.824], [6.586, 6.3, 8.416], [8.955, 6.927, 10.783], [7.691, 7.498, 8.481], [2.168, 4.246, 13.069], [1.378, 5.684, 6.82], [10.077, 10.457, 12.322], [4.242, 8.965, 11.749], [9.169, 2.44, 9.935], [0.427, 0.126, 10.953], [4.754, 1.205, 6.307], [3.985, 2.627, 6.644], [5.483, 9.448, 10.847], [6.799, 5.058, 14.697], [5.816, 10.239, 8.278], [1.142, 0.468, 6.089], [8.638, 6.824, 15.492], [9.658, 3.0, 8.529], [4.898, 8.552, 13.195], [2.437, 2.69, 6.096], [0.284, 0.474, 18.293], [10.167, 6.987, 8.275], [9.061, 7.409, 12.333], [5.497, 3.523, 10.112], [9.109, 5.092, 21.181], [7.506, 3.908, 5.182], [1.11, 8.14, 10.446], [5.77, 0.18, 9.842], [3.308, 9.922, 7.399], [7.636, 7.03, 13.07], [5.055, 7.336, 6.237], [0.408, 9.48, 9.851], [9.049, 7.592, 9.301], [6.397, 5.872, 9.947], [8.942, 1.097, 12.257], [9.36, 9.147, 9.531], [2.867, 4.556, 11.628], [1.452, 8.335, 6.495], [1.031, 9.946, 8.496], [2.346, 7.132, 10.173], [3.056, 10.039, 12.036], [5.306, 8.948, 6.013], [2.03, 5.674, 10.806], [2.794, 9.52, 14.57], [5.923, 6.235, 5.371], [10.247, 4.506, 8.681], [1.723, 9.815, 7.074], [6.281, 4.722, 5.943], [6.855, 5.044, 7.432], [4.933, 3.802, 6.015], [8.547, 2.899, 7.35], [9.44, 5.187, 6.278], [0.447, 2.175, 7.944], [0.943, 2.064, 6.374], [4.836, 10.209, 6.972], [2.381, 0.088, 13.416], [8.145, 1.878, 11.063], [10.221, 6.589, 13.076], [6.946, 3.363, 21.731], [0.157, 5.953, 26.805], [0.152, 8.394, 26.866], [8.907, 2.007, 26.444], [1.903, 6.002, 24.846], [3.653, 5.952, 26.803], [1.904, 0.754, 24.862], [1.903, 7.248, 26.435], [3.586, 3.717, 21.381], [8.888, -0.383, 21.196], [8.904, 8.727, 25.053], [1.691, 3.2, 17.516], [5.406, 2.006, 26.444], [3.616, -0.052, 23.258], [7.243, 8.804, 21.346], [9.889, 3.924, 19.137], [2.013, 6.388, 22.439], [5.401, 6.006, 24.845], [3.726, 9.598, 18.983], [0.156, 4.589, 25.328], [1.904, 3.472, 25.047], [7.155, 8.395, 26.868], [0.155, 3.151, 26.862], [5.092, 2.325, 21.706], [8.904, 7.25, 26.436], [8.446, -0.137, 16.775], [5.93, 7.23, 20.756], [7.81, 6.258, 18.727], [5.405, 9.723, 21.267], [4.502, 9.204, 16.457], [9.133, 6.413, 22.811], [3.654, 9.841, 25.344], [0.108, 2.144, 23.216], [8.907, 6.002, 24.849], [0.196, 3.421, 21.712], [7.156, 9.842, 25.346], [5.406, 3.477, 25.049], [7.156, 0.709, 26.821], [1.905, 2.004, 26.444], [0.154, 9.841, 25.345], [8.908, 3.472, 25.045], [7.158, 4.589, 25.326], [0.158, 0.707, 26.821], [3.652, 8.393, 26.864], [8.97, 0.966, 22.78], [3.656, 0.707, 26.82], [2.205, 7.224, 20.637], [3.718, 4.855, 23.085], [4.438, 3.543, 14.766], [2.278, 2.385, 21.897], [5.406, 8.731, 25.057], [7.158, 3.152, 26.859], [5.405, 0.758, 24.862], [5.404, 7.249, 26.435], [8.036, 3.654, 16.996], [5.88, 5.692, 19.221], [9.708, 8.401, 17.749], [3.654, 4.588, 25.327], [1.903, 8.727, 25.053], [7.096, 4.778, 23.13], [8.905, 0.753, 24.863], [0.317, 7.36, 22.758], [7.153, 5.954, 26.799], [3.881, 7.405, 22.514], [1.733, 0.659, 22.773], [0.069, 4.805, 23.188], [7.261, 7.378, 22.908], [3.654, 3.15, 26.86], [3.915, 8.18, 20.423], [5.45, 0.603, 22.743], [5.529, 6.267, 22.7], [8.475, 2.811, 18.629], [9.492, 6.157, 19.606], [1.864, 9.039, 17.192], [0.07, 10.099, 23.244], [6.093, 7.569, 15.222], [4.354, 5.103, 11.967], [2.939, 1.588, 13.664], [5.532, 4.874, 17.283], [2.069, 5.209, 17.66], [3.193, 0.945, 17.239], [1.765, 4.733, 21.127], [3.721, 3.193, 19.298], [6.211, 4.692, 11.447], [7.121, 1.921, 23.07], [7.735, 8.767, 17.509], [7.206, 9.979, 23.14], [9.347, 9.011, 12.471], [4.331, 6.803, 18.899], [2.597, 3.265, 14.652], [0.37, 5.816, 17.289], [0.243, 9.824, 20.388], [0.377, 1.127, 20.884], [5.388, 4.849, 21.054], [2.658, 5.265, 15.905], [2.428, 1.939, 18.727], [0.071, 9.872, 16.797], [7.027, 3.641, 19.572], [0.006, 6.204, 15.008], [2.952, 3.207, 10.733], [8.792, 2.57, 21.366], [2.008, 9.78, 21.206], [6.22, 3.762, 15.971], [-0.166, 4.439, 14.828], [7.325, 9.306, 19.204], [4.172, 8.076, 14.907], [8.882, 7.518, 20.86]]}, "run_times": ["melt and quench of 2 cells with the learned potential PET-MAD, 64 runs (180 atoms): 2,871 to 10,060 s each on 4 vCPUs (AMD EPYC, Intel Xeon).", "r²SCAN relaxation, 128 runs (180 atoms): 181 to 1,734 s each on 16 vCPUs (AMD EPYC, Intel Xeon).", "HSE06 single point, 4 runs (180 atoms): 1,315 to 2,470 s each on 16 vCPUs (Intel Xeon)."]}